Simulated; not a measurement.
{"formula": "K3UTe4", "space_group": "P2/c", "property": "magnetic ground state among collinear orders", "method": {"name": "r²SCAN+rVV10", "program": "dft", "known_error": "On compounds of Ce, Yb and the actinides in our tests, it told rightly whether a magnet has a net moment or is an antiferromagnet in 29 of 41, and gave moments to 30 of 43 that have no magnetic order. Its competing phases and elements may have used any of our builds. Put on one zero, their energies agreed within 0.13 meV per atom in nine of ten, but about one magnetic run in fifty ended in another state."}, "notes": ["The moments are spins alone, and a site's is that within a sphere whose radius is about 0.4 of its atom's shortest bond.", "A label such as Te1 counts that element's sites, in the structure's order.", "The values with spin–orbit coupling rest on a further run, with no atom moved and the spins started along c. All the others leave it out. A small change in an actinide's spin doesn't show that the coupling matters little.", "A partly filled 5f shell has several states in r²SCAN, and a calculation can end in one that is up to 0.1 eV per atom above the lowest, with another gap and another ranking of the magnetic orders.", "The moments on uranium are the spins alone, without the orbital moment, which opposes the spin and is usually as large or larger. The real moments on uranium, and their order, may be quite different, or they may vanish.", "The fillings of the 5f orbitals in these states weren't compared, so some of the difference between them may not be a coupling of the spins.", "With moments on an open 5f shell, the gap in r²SCAN+rVV10 was typically one to two thirds of HSE06's in our tests, both without spin–orbit coupling, which may narrow them."], "caution": "Some of these results are doubtful; see the notes after them.", "values": {"magnetic_order": "antiferromagnetic", "kind_of_order_is_decided_in_this_method": true, "net_moment_μB_per_formula_unit": 0.0, "site_moments_μB": {"U": [1.71, -1.71], "Te1": [0.08, -0.08]}, "with_spin_orbit": {"sizes_of_spin_moments_μB": {"U": 1.52}}, "without_it_on_the_same_k_points": {"sizes_of_spin_moments_μB": {"U": 1.71}}, "list_of_orders": [{"order": "the ground state's order (spins opposed in all of the U–U pairs at 4.65 Å, none at 8.27 Å and none at 8.44 Å)", "energy_meV_per_magnetic_atom": -26}, {"order": "spins opposed in all of the U–U pairs at 4.65 Å, all at 8.27 Å and none at 8.44 Å", "energy_meV_per_magnetic_atom": -26}, {"order": "spins opposed in all of the U–U pairs at 4.65 Å, all at 8.27 Å and all at 8.44 Å", "energy_meV_per_magnetic_atom": -26}, {"order": "spins opposed in all of the U–U pairs at 4.65 Å, none at 8.27 Å and all at 8.44 Å", "energy_meV_per_magnetic_atom": -25}, {"order": "parallel spins", "energy_meV_per_magnetic_atom": 0}]}, "structure": {"cell": {"a": 8.537, "b": 9.658, "c": 7.936, "beta": 109.75}, "sites": [["K", "2e", 0, 0.1099, 0.25], ["K", "2e", 0, 0.6171, 0.25], ["K", "2f", 0.5, 0.8851, 0.25], ["U", "2f", 0.5, 0.3752, 0.25], ["Te", "4g", 0.2731, 0.1642, 0.033], ["Te", "4g", 0.2985, 0.3958, 0.5002]], "relaxed_in": "r²SCAN+rVV10", "starting_structure": "a calculated one from the Alexandria database"}, "ground_state": {"method": "r²SCAN+rVV10", "program": "dft", "energy_above_hull_meV_per_atom": 28}, "notes_on_the_results": {"notes": ["By their coarse meshes of k-points, the list's energies can be several meV off.", "Spins are opposed in all of the U–U pairs at 4.64 Å. The spins form (110) layers 1.5 to 4.6 Å apart, two up and two down.", "This is the lowest state found from ten collinear starts. The list's distances and energies, per U, are from rougher runs with fewer k-points, on the structure relaxed from parallel spins. With the two compared states relaxed and with the full k-points, this state lies 27 meV per U below parallel spins. The list leaves out further states, from −14.6 up."]}}